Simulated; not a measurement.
{"formula": "MnPd", "space_group": "P4/mmm", "property": "Raman spectrum", "method": {"name": "harmonic modes at Γ, from force constants by displacements in r²SCAN", "program": "The DFT code, with our own scripts for the modes and their symmetries", "known_error": "In our tests on 8 metals, half of 23 measured Raman lines were met within 2.1%, but three were 13 to 15% off."}, "notes": ["Scattering by magnons is left out.", "The k-points can move a metal's low modes far: in our tests a denser mesh raised one by half in one metal, and made a large imaginary one real in another.", "The remaining notes are on the crystal's structure and ground state.", "r²SCAN can give a metal moments that are too large, or that the real one lacks, and can choose the wrong order.", "r²SCAN's large moments on Mn made several metals' volumes over 5% too large in our tests."], "structure": {"cell": {"a": 2.847, "c": 3.626}, "sites": [["Mn", "1a", 0, 0, 0], ["Pd", "1d", 0.5, 0.5, 0.5]], "relaxed_in": "r²SCAN", "starting_structure": "a measured one from the Crystallography Open Database"}, "values": {"lines_allowed_by_symmetry": 0, "strongest_line_cm-1": null, "strongest_line_percent_of_area": null, "strongest_line_efficiency_1e-9_per_cm_per_sr": 0, "total_efficiency_1e-9_per_cm_per_sr": 0, "lines": [], "optical_modes_by_where_symmetry_allows_them": {"infrared": "A2u + Eu"}}, "ground_state": {"method": "r²SCAN", "program": "dft", "energy_above_hull_meV_per_atom": 0, "magnetic_order": "antiferromagnetic"}, "notes_on_the_results": {"notes": ["There is no first-order Raman line. Weaker scattering by pairs of phonons isn't calculated.", "A separate calculation of its harmonic spectrum, by frozen waves, found no imaginary mode at its own wavevectors."]}, "run_times": {"this_property": ["r²SCAN finite-difference Γ-point phonons with their ground state (4 atoms, 3,328 k-points, spin-polarised): 3.0 min on 16 vCPUs (AMD EPYC)."]}}